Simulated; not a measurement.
{"formula": "MnRu5Ir6", "space_group": "Cmmm", "property": "Bader charges", "method": {"name": "r²SCAN, with Bader's analysis of the density", "program": "our DFT code", "known_error": "In our tests on over 100 crystals, our DFT code's and VASP's mean charges of an element differed by 0.01 e in the median, and by about 0.3 e at most, in perchlorates, where our DFT code's match a calculation with all the electrons."}, "notes": ["Sites are numbered by element in the order of the structure's list, and are given only where an element's atoms differ by 0.05 e or more.", "A Bader charge is not an oxidation state: in a salt it's usually smaller, and in an alloy it also counts how the atoms share the space.", "Our own script averages the atoms' charges, and gives any maximum of the density on a bond between two like atoms of a non-metal or metalloid to those atoms.", "Electrons between the atoms, as in an electride, count as an atom's unless the density has a maximum there.", "The values leave out spin–orbit coupling.", "The remaining notes are on the crystal's structure and ground state.", "A non-collinear magnetic order, of which none was calculated, may be lower.", "r²SCAN can give a metal moments that are too large, or that the real one lacks, and can choose the wrong order."], "values": {"mean_charges_e": {"Mn": 0.93, "Ru": 0.24, "Ir": -0.35}, "charges_of_unlike_sites_e": {"Ru1": 0.29, "Ru2": 0.18, "Ru3": 0.27, "Ir1": -0.39, "Ir2": -0.33}, "mean_basin_volumes_Å3": {"Mn": 9.5, "Ru": 12.9, "Ir": 15.4}}, "structure": {"cell": {"a": 3.809, "b": 11.464, "c": 7.619}, "sites": [["Mn", "2a", 0, 0, 0], ["Ru", "2d", 0, 0, 0.5], ["Ru", "4i", 0, 0.3285, 0], ["Ru", "4j", 0, 0.3327, 0.5], ["Ir", "4l", 0, 0.5, 0.2532], ["Ir", "8n", 0, 0.1669, 0.2501]], "relaxed_in": "r²SCAN", "starting_structure": "a calculated one from the Alexandria database"}, "ground_state": {"method": "r²SCAN", "program": "our DFT code", "energy_above_hull_meV_per_atom": 39, "magnetic_order": "antiferromagnetic"}, "run_times": {"this_property": ["Our DFT code, r²SCAN single point with Bader charges (24 atoms, 324 k-points, spin-polarised): 1.8 min on 16 vCPUs (AMD EPYC)."]}}